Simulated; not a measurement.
{"formula": "Pb2NiWO6", "space_group": "Fm-3m", "property": "electronic permittivity and Born charges", "method": {"name": "HSE06 perturbation theory, with the ions held, on the structure from r²SCAN+U (U = 2.4 eV on Ni and 3 eV on W), in its magnetic order and averaged over that order's domains", "program": "dft", "known_error": "In our tests of HSE06 on 15 magnetic insulators, beside four in which it gave no value or didn't finish, the electronic permittivity was typically 6% from the measured one, and no crystal's mean error was much over 10%, except in two compounds of Eu, whose values were 20 and 51% too high."}, "notes": ["The indices and the reflectance, at normal incidence, hold well below the gap and above the vibrations, and the polarisability is by Clausius and Mossotti's relation.", "Tensors have x along a and y in the plane of a and b, and a Born tensor is that of the atom at its site's listed position, with a row for each direction of the field.", "The values leave out spin–orbit coupling.", "The remaining notes are on the crystal's structure and ground state.", "In our tests on oxides of divalent Mn or Ni, the gap in r²SCAN with a U was mostly too narrow, by up to 1.8 eV.", "With spin–orbit coupling a gap in r²SCAN+U is usually too narrow, so it needn't be nearer the real one than the gap without.", "r²SCAN+U can choose the wrong magnetic order, or give one to a crystal that really has none."], "caution": "Some of these results are doubtful; see the notes after them.", "values": {"electronic_permittivity": 6.0, "refractive_index": 2.45, "principal_refractive_indices": [2.449, 2.449, 2.449], "birefringence": 0.0, "reflectance_below_the_gap": 0.177, "electronic_polarisability_Å3_per_formula_unit": 18.8, "electronic_permittivity_tensor": [[6.0, 0, 0], [0, 6.0, 0], [0, 0, 6.0]], "born_charges_e": [{"site": "Pb", "mean": 3.82}, {"site": "Ni", "mean": 2.69}, {"site": "W", "mean": 7.25}, {"site": "O", "mean": -2.93, "tensor": [[-4.27, 0, 0], [0, -2.26, 0], [0, 0, -2.26]]}]}, "structure": {"cell": {"a": 7.954}, "sites": [["Pb", "8c", 0.25, 0.25, 0.25], ["Ni", "4a", 0, 0, 0], ["W", "4b", 0.5, 0.5, 0.5], ["O", "24e", 0.2587, 0, 0]], "relaxed_in": "r²SCAN+U (U = 2.4 eV on Ni and 3 eV on W)", "starting_structure": "a calculated one from the Materials Cloud three-dimensional crystals database, as copied in the data set Massive Atomic Diversity"}, "ground_state": {"method": "r²SCAN+U", "program": "dft", "energy_above_hull_meV_per_atom": 39, "magnetic_order": "antiferromagnetic"}, "notes_on_the_results": {"notes": ["Those differ slightly, which adds to the error of any difference between the runs, and can by itself fail a check.", "The field's k-mesh was a little too coarse. So HSE06's response is corrected by half of the change that PBEsol+U shows from that mesh to a converged one, since HSE06's electronic permittivity changed by about that share in our tests. Uncorrected, the mean electronic permittivity is 5.92.", "The structure's stability wasn't tested in HSE06. In r²SCAN+U a vibration at Γ is imaginary, at 131i cm⁻¹."]}, "run_times": {"this_property": ["HSE06 single point (20 atoms, 16 k-points, spin-polarised): 18 s on 16 vCPUs (AMD EPYC).", "HSE06 DFPT permittivity and Born charges with their ground state (20 atoms, 16 k-points, spin-polarised): 3.8 min on 32 vCPUs (AMD EPYC).", "PBEsol+U single point, 2 runs (20 atoms, spin-polarised): 14 s (32 k-points) and 27 s (196 k-points) on 4 vCPUs (AMD EPYC).", "PBEsol+U single point with band energies, 2 runs (20 atoms, 196 k-points, spin-polarised): 11 s (bands at 47 k-points) and 26 s (bands at 23 k-points) on 16 vCPUs.", "PBEsol+U DFPT permittivity and Born charges with their ground state (20 atoms, 16 k-points, spin-polarised): 26 s on 16 vCPUs (Intel Xeon).", "PBEsol+U DFPT permittivity and Born charges with their ground state (20 atoms, 64 k-points, further k-points of its own for the field's response, spin-polarised): 79 s on 16 vCPUs (Intel Xeon).", "Together these used 2.8 vCPU-hours."]}}